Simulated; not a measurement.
{"formula": "Cu2FeCrO4", "space_group": "P-3m1", "property": "effective masses", "method": {"name": "r²SCAN+U without spin–orbit coupling or phonons, as the bare bands' conductivity masses, averaged over each edge's carriers at 300 K", "program": "The DFT code and BoltzTraP2 26.3.1"}, "notes": ["A carrier's mass is the harmonic mean over directions.", "The distance to the next band is the least at one k-point, among the states within 0.1 eV of the edge.", "A density-of-states mass is that of one band with both spins which would hold as many carriers.", "The moments are held in their order, which a real crystal may have lost at 300 K. Another order, even of nearly the same energy, can halve or double a heavy mass.", "Values are capped at 50 mₑ. A heavier mass is only rough, and the interpolation's noise can make it far too light.", "These masses can depend strongly on the U, and with the same U two codes differed by a quarter in one of our tests. Real carriers in such a crystal may hop as small polarons, which are left out.", "The remaining notes are on the crystal's structure and ground state.", "r²SCAN binds monovalent Cu in oxides too weakly against divalent Cu and the metal, by about 0.1 eV for each Cu atom in our test against measurement. So it makes Cu₂O unstable against CuO and Cu, though the real one is stable.", "In our tests on oxides, the gap in r²SCAN with a U missed measured ones by 0.5 eV on average, and was about as often too wide as too narrow.", "r²SCAN+U can choose the wrong magnetic order, or give one to a crystal that really has none."], "caution": "Some of these results are doubtful; see the notes after them.", "values": {"electron_mass_mₑ": 3.0, "electron_masses_by_direction_mₑ": {"in the ab plane": 2.0, "along c": "over 50"}, "electron_density_of_states_mass_mₑ": 5.8, "effective_density_of_conduction_states_at_300_K_per_cm3": 3.5e+20, "conduction_bottom_at": "M", "distance_to_the_next_conduction_band_of_its_spin_eV": 0.0, "distance_to_the_conduction_bottom_of_the_other_spin_eV": 1.39, "hole_mass_mₑ": 2.2, "hole_masses_by_direction_mₑ": {"in the ab plane": 1.7, "along c": 5.5}, "hole_density_of_states_mass_mₑ": 10, "effective_density_of_valence_states_at_300_K_per_cm3": 8.5e+20, "valence_top_at": "L", "distance_to_the_next_valence_band_of_its_spin_eV": 0.0, "distance_to_the_valence_top_of_the_other_spin_eV": 0.01}, "structure": {"cell": {"a": 3.012, "c": 11.391}, "sites": [["Cu", "2d", "1/3", "2/3", 0.2522], ["Fe", "1a", 0, 0, 0], ["Cr", "1b", 0, 0, 0.5], ["O", "2d", "1/3", "2/3", 0.0918], ["O", "2d", "1/3", "2/3", 0.4132]], "relaxed_in": "r²SCAN+U (U = 2.5 eV on Fe and 1 eV on Cr)", "starting_structure": "a calculated one from the Open Quantum Materials Database"}, "ground_state": {"method": "r²SCAN+U", "program": "dft", "energy_above_hull_meV_per_atom": 8, "magnetic_order": "ferrimagnetic", "kind_of_order_is_decided_in_this_method": false}, "notes_on_the_results": {"notes": ["The conduction band comes within 0.02 eV of its bottom at L too.", "Electrons, whose edge lies at M: 2.04 mₑ in the ab plane and 200 along c, with a harmonic mean of 3.04. Their band comes within 0.02 eV of that edge at L, where the gap counts as direct. Their density-of-states mass, that of one band with both spins which would hold as many carriers as all their valleys do, is 5.79 mₑ. At the edge's own wavevector, the next band of its spin lies 0.76 eV higher. Among the states within 0.1 eV of the edge, that vertical distance falls to zero. The other spin's edge lies about 1.39 eV higher.", "The gap of these bands, 0.94 eV, is well under HSE06's, 1.75, but HSE06 can overstate the gaps of such compounds, so either may be the nearer.", "The remaining notes are on the crystal's structure and ground state.", "The magnetic order is undecided, since the lowest states are too close to rank with confidence.", "The gap depends on the order: in r²SCAN+U and on the same k-points, another state, with a net moment of 3.0 μB per formula unit, has a gap that is 0.20 eV wider."], "on_the_method": {"known_error": "We have no test on magnets or on bands as narrow as its electrons', whose masses depend strongly on the functional and the U, and whose real carriers often hop as small polarons."}}, "run_times": {"this_property": ["r²SCAN+U single point with band energies, 5 runs (8 atoms, 576 k-points, spin-polarised): from 7 s (bands at 88 k-points) to 19 s (bands at 320 k-points) on 16 vCPUs (AMD EPYC), summing to 68 s.", "r²SCAN+U single point with band energies (8 atoms, 576 k-points, bands at 1 k-point, spin-polarised): 17 s on 4 vCPUs (AMD EPYC).", "BoltzTraP2, band interpolation and Boltzmann transport (8 atoms, 6 bands, 597 irreducible k-points): 21 s on 4 vCPUs (AMD EPYC).", "Together these used 21 vCPU-minutes."]}}